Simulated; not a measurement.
{"material": "bilayer TiSe₃", "family": "van der Waals bilayers", "design": {"layer": "TiSe3"}, "joint": "bilayer TiSe₃", "method": "Two layers in vacuum, at 0 K, with their atoms and lattice relaxed in r²SCAN+rVV10 (PAW, 500 eV, and 700 eV for the lattice). They are also pressed up to 1.2 Å closer and relaxed again, and the lower minimum is kept. Stiffnesses are those between the layers' centres of mass, with each plane of atoms free to move as a whole, and that for shear is the mean of two directions. The parted layers keep the joint's lattice. Where a crystal has two unlike gaps that alternate, only one is calculated. Band gaps are found on a k-mesh, where any spin–orbit shift is r²SCAN's, and any shift to HSE06 is interpolated from a mesh that may be coarser. Energies and forces have no spin–orbit coupling or dipole correction. No other stacking, magnetic order or charge-density wave is sought.", "check_against_measurements": {"summary": "Against the shear modes of few-layer graphene, hBN and 18 stacks of chalcogenides, measured by Raman scattering or pump and probe, the mean shear stiffness was 38% off in a change between two of them, and it met the check's bar only without Bi₂Te₃ (Zhao et al., 2014), which had been set aside beforehand. It was too low in every case, and by 26 to 62% in the tellurides, among them MnBi₂Te₄ (Bartram et al., 2022), the only magnet or ternary, and one crystal's softer direction was threefold off (Froehlicher et al., 2017). Against breathing modes the normal stiffness was too low in 17 of 20 crystals, and most of its error is from Bi₂Te₃ and MnBi₂Te₄, whose measurements others contradict. The gap was 0.15 Å wider on average than 26 bulk crystals' (Crystallography Open Database), or 0.08 Å without the four whose outermost atoms are pnictogens. The work of separation missed its bar, and at 0.19 J/m² off in a change did no better than predicting none.", "properties": {"shear stiffness": {"bar": "met", "least_change_taken_as_resolved": "40%"}, "normal stiffness": {"bar": "missed, with an error in a change of 76% on all 20 crystals, against a bar of 28%, and 104% for predicting no change", "least_change_taken_as_resolved": "80%"}, "gap between the layers": {"bar": "missed, with an error in a change of 0.33 Å, against a bar of 0.15, and 0.64 for predicting no change", "least_change_taken_as_resolved": "0.35 Å"}}, "failed": {"work of separation": "an error in a change of 0.19 J/m², against a bar of 0.10 and 0.19 for predicting no change"}}, "start": "The layers began as they lie in a library's structure of the crystal, which a learned potential had relaxed. The library doesn't list that structure as measured. Their gap began at 3.81 Å. Once relaxed, they were pressed 1.2 Å closer and relaxed again, which led to the same energy, within 0.002 J/m².", "spins": "The calculation has no spin polarisation.", "k_mesh": [15, 10], "values": {"normal_stiffness_GPa_per_nm": 62.9, "breathing_mode_per_cm": 26.6, "breathing_mode_share_of_rigid_motion": 0.99, "shear_stiffness_GPa_per_nm": 15.2, "shear_modes_per_cm": [9.9, 15.6], "gap_between_outermost_nuclei_angstrom": 3.189, "nearest_atoms": "Se–Se", "nearest_distance_angstrom": 3.87, "work_of_separation_J_per_m2": 0.35, "rigid_pull_angstrom_and_J_per_m2": [[-0.3645, 0.0693], [-0.1845, 0.0147], [-0.0045, 0.0], [0.1755, 0.0092], [0.3555, 0.0315], [0.5355, 0.06], [0.7155, 0.0902], [0.8955, 0.1197], [1.0755, 0.1469]], "one_layer_as_it_lies_in_the_joint": {"method": "HSE06 plus r²SCAN's spin–orbit shift", "band_gap_eV": 0.61}, "bilayer": {"method": "HSE06 plus r²SCAN's spin–orbit shift", "band_gap_eV": 0.52}}, "structure_before_relaxing": {"lattice_angstrom": [[3.5436, 0.0, 0.0], [0.0, 5.3252, 0.0], [0.0, 0.0, 30.24]], "symbols": ["Se", "Ti", "Se", "Se", "Ti", "Se", "Se", "Se", "Se", "Ti", "Se", "Se", "Ti", "Se", "Se", "Se"], "positions_angstrom": [[2.658, 4.941, 13.213], [0.886, 0.797, 11.662], [2.658, 1.988, 13.206], [2.658, 0.79, 9.742], [2.658, 3.45, 8.736], [0.886, 3.457, 10.657], [0.886, 4.631, 7.186], [0.886, 2.259, 7.193], [2.658, 3.863, 23.054], [0.886, 5.044, 21.504], [2.658, 0.909, 23.047], [2.658, 5.037, 19.583], [2.658, 2.371, 18.578], [0.886, 2.379, 20.498], [0.886, 3.552, 17.027], [0.886, 1.181, 17.034]], "layer": [0, 0, 0, 0, 0, 0, 0, 0, 1, 1, 1, 1, 1, 1, 1, 1]}, "structure": {"lattice_angstrom": [[3.5496, 0.0, 0.0], [0.0, 5.3351, 0.0], [0.0, 0.0, 30.24]], "symbols": ["Se", "Ti", "Se", "Se", "Ti", "Se", "Se", "Se", "Se", "Ti", "Se", "Se", "Ti", "Se", "Se", "Se"], "positions_angstrom": [[2.662, 5.076, 13.528], [0.887, 0.881, 11.95], [2.662, 2.059, 13.469], [2.662, 0.881, 10.064], [2.662, 3.551, 9.088], [0.887, 3.553, 10.974], [0.887, 4.708, 7.535], [0.887, 2.392, 7.538], [2.662, 3.801, 22.709], [0.887, 4.958, 21.157], [2.662, 0.783, 22.707], [2.662, 4.956, 19.271], [2.662, 2.293, 18.295], [0.887, 2.294, 20.181], [0.887, 3.433, 16.717], [0.887, 1.115, 16.775]], "layer": [0, 0, 0, 0, 0, 0, 0, 0, 1, 1, 1, 1, 1, 1, 1, 1]}, "run_times": ["r²SCAN+rVV10 relaxation of the lattice in the DFT code, 2 runs (16 atoms): 260 to 501 s each on 16 vCPUs (AMD EPYC, Intel Xeon).", "r²SCAN+rVV10 relaxation, 3 runs (8 to 16 atoms): 17 to 175 s each on 16 vCPUs (AMD EPYC, Intel Xeon).", "r²SCAN+rVV10 single points, 9 runs (16 atoms): 91 to 663 s each on 16 vCPUs (AMD EPYC, Intel Xeon).", "r²SCAN+rVV10 band edges, 4 runs (8 to 16 atoms): 8 to 42 s each on 16 vCPUs (AMD EPYC, Intel Xeon).", "r²SCAN spin–orbit band edges (8 atoms): 237 s on 16 vCPUs (Intel Xeon).", "HSE06 band edges, 2 runs (8 to 16 atoms): 212 to 495 s each on 16 vCPUs (AMD EPYC, Intel Xeon).", "r²SCAN spin–orbit band edges (16 atoms): 121 s on 60 vCPUs (AMD EPYC)."]}